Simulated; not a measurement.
{"step": "CH3CCH* → CH2CCH* + H*", "face": "TaSi₂(10-12)", "about": "Part of a network of reactions for the thermal atomic layer deposition of TaSi2 on itself. The slab was cut from the crystal at rev-vdW-DF2's lattice (a = 4.800, c = 6.586 Å), and is 7.6 Å thick, with its lowest 52% of atoms held and Si outermost. In rev-vdW-DF2 it had the lowest surface energy of 24 endings of 6 low-index faces that aren't polar, each in its smallest cell, at chemical potentials midway between those of the film's equilibria with its two neighbouring solids. In rev-vdW-DF2's tests of this slab with Cl, CO and an adatom, a finer k-mesh than the energies' moved an energy of adsorption by up to 0.009 eV (0.6%), a wider cell (where the site was the same) by 0.01 eV (0.7%), and more held layers by 0.06 eV (3.8%), where the percentages are of those energies' mean size.", "method": "Plane-wave PAW DFT in our DFT code. rev-vdW-DF2 made the structures and vibrations, from starts that learned potentials proposed, and r²SCAN+rVV10, optB88-vdW and RPBE are single points on those structures. optB88-vdW is close kin to rev-vdW-DF2, so their agreement shows little, and RPBE has no dispersion, so it binds large fragments too weakly. A star marks what is adsorbed. Each fragment is alone in its cell on a clean face, where a film that grows is crowded and rough. Energies are electronic, with no zero-point energy unless they say so. The slab is Ta27Si60, with its lowest 45 atoms held, in a cell of 1.53 nm² by 25 Å, with a dipole correction. Its k-mesh is 2×2 shifted for structures and 3×3 shifted for energies, which are extrapolated from a Gaussian smearing of 0.2 eV. Each energy had a search for lower electronic states. rev-vdW-DF2's also tested for a magnet, and the other methods have spin only where it found one. Wavenumbers are with the slab held still, so by the reduced mass the stretch of a bond to one of its atoms is too low, by up to about half where that atom is much the lighter. Reactants and products are each at their lowest found, and apart, from runs that aren't among those timed here. Free molecules and solids were relaxed in rev-vdW-DF2 too, in cells and meshes of their own, and each method has one cutoff for them and the slab. Atoms count as bonded within 1.22 times the sum of their covalent radii plus 0.1 Å, and hollows of different stacking aren't told apart.", "search": "The learned potential PET-MAD began 18 scans and 40 guesses with the bonds half made, and refined the lowest, which it also tried at 24 other places. Another learned potential climbed from 32 copies of the lowest tops. DFT tried 2 of the lowest paths, and a lower one may exist. Moves between sites and conformers are taken to be faster than the step. One calculator jumped between all these structures, which is the likely cause of any warning on its trajectory's energy.", "known_errors": ["Against 15 barriers of small molecules on Ru, Rh, Ir and NiAl, derived from measurements (three are those of functionals that match molecular beams, one of them RPBE), the mean absolute error was 0.41 eV (46% of the mean size) in rev-vdW-DF2, 0.50 (55%) in r²SCAN+rVV10, 0.35 (39%) in optB88-vdW and 0.16 (18%) in RPBE. On average rev-vdW-DF2 put the 7 from the gas 0.56 eV (77%) too low, the 5 splittings on the surface 0.29 eV (31%) too low and the 3 recombinations 0.28 eV (22%) too high. In rev-vdW-DF2, 29 differences between them of over 0.2 eV (0.87 on average) were 58% off, and 86% had the right sign. So rev-vdW-DF2 missed our pass mark (0.2 eV and 25%, with differences under 50% off and 85% right in sign). RPBE met it. Trends between faces are barely tested. No measured case had a halogen, a precursor or a large ligand, or was on Mo or a silicide.", "A random 162 steps were searched again on PET-MAD alone, about three times as hard and from another seed. In rev-vdW-DF2 its top was over 0.1 eV lower (about 14% of a typical barrier) in 24, and that much higher in 11. Only 10 of the lower ones were converged saddles that lead to the products, and those were at most 0.5 eV lower.", "As a test of the program alone, VASP made r²SCAN+rVV10 single points on the same structures for 1099 steps of smaller fragments without spin. Its barriers differed from our DFT code's by a mean 0.004 eV (0.6% of their mean size), and by at most 0.03."], "outcome": "The top is a saddle that was converged on DFT's forces, with a negative curvature along its mode. DFT relaxations from its two sides gave the structures before and after it. Those could stop at 0.05 eV/Å, so either may be a shelf and no true minimum.", "top_above_the_reactants_eV": {"rev-vdW-DF2": 0.65, "r²SCAN+rVV10": 0.71, "optB88-vdW": 0.74, "RPBE": 0.94, "range": "0.29 eV, 38% of their mean size (0.09 eV without RPBE)"}, "top_above_the_free_molecule_eV": {"rev-vdW-DF2": -1.86, "r²SCAN+rVV10": -2.0, "optB88-vdW": -1.72, "RPBE": -0.73, "range": "1.27 eV, 81% of their mean size (0.28 eV without RPBE)", "signs": "agree"}, "reaction_energy_eV": {"rev-vdW-DF2": 0.14, "r²SCAN+rVV10": 0.09, "optB88-vdW": 0.19, "RPBE": 0.45, "range": "0.36 eV, 166% of their mean size (0.10 eV without RPBE)", "signs": "agree"}, "rates": {"about": "By transition-state theory, at kT/h over the highest in free energy of the top and the two sides, with no tunnelling, diffusion or count of equivalent paths. Where two fragments meet, a constant is per site, and is to be multiplied by both coverages. The adsorbate's atoms vibrate harmonically on a rigid slab, with imaginary modes and those under 50 cm⁻¹ raised to that, which understates the entropy of what is loosely bound.", "°C": [200, 300, 400], "forward": {"rev-vdW-DF2_zero_point_change_to_the_top_eV": -0.17, "rev-vdW-DF2_prefactor_over_the_top_at_300_°C_per_s": "2.0e+12", "log10_rate_constant_per_s": {"rev-vdW-DF2": [7.1, 8.1, 8.7], "r²SCAN+rVV10": [6.5, 7.5, 8.3], "optB88-vdW": [6.1, 7.2, 8.0], "RPBE": [4.1, 5.5, 6.6], "range": [3.0, 2.6, 2.1], "range_without_RPBE": [1.0, 0.9, 0.7]}}, "backward": {"rev-vdW-DF2_zero_point_change_to_the_top_eV": -0.03, "rev-vdW-DF2_prefactor_over_the_top_at_300_°C_per_s": "9.0e+12", "log10_rate_constant_per_s": {"rev-vdW-DF2": [7.7, 8.7, 9.4], "r²SCAN+rVV10": [6.6, 7.8, 8.6], "optB88-vdW": [7.3, 8.3, 9.0], "RPBE": [8.0, 8.9, 9.5], "range": [1.4, 1.1, 0.9], "range_without_RPBE": [1.1, 0.9, 0.8]}}, "from_the_gas": {"about": "Of an ideal gas that is trapped at every collision, and then either leaves or takes this step, on 15 sites a nm².", "collisions_per_site_and_s_at_10_Pa": [13000.0, 12000.0, 11000.0], "log10_chance_per_collision": {"rev-vdW-DF2": [0.0, 0.0, 0.0], "r²SCAN+rVV10": [0.0, 0.0, 0.0], "optB88-vdW": [0.0, 0.0, 0.0], "RPBE": [0.0, 0.0, -0.1], "range": [0.0, 0.0, 0.1], "range_without_RPBE": [0.0, 0.0, 0.0]}}}, "in_rev-vdW-DF2": {"apart": {"CH3CCH*": "C to 1 Si and 1 Ta (×2)", "CH2CCH*": "C to 1 Si and 1 Ta; C to 2 Ta; C to 1 Si", "H*": "H to 1 Si and 1 Ta"}, "along_the_path": {"before": {"eV_against_the_top_on_the_structures_mesh": -0.5, "parting_C4–H7_Å": 1.11, "bonded": "C to 1 Si and 1 Ta; C to 2 Ta"}, "top": {"eV_against_the_top_on_the_structures_mesh": 0.0, "parting_C4–H7_Å": 1.66, "bonded": "C to 1 Si and 1 Ta (×2); C to 1 Ta; H to 1 Ta"}, "after": {"eV_against_the_top_on_the_structures_mesh": -0.11, "parting_C4–H7_Å": 2.25, "bonded": "C to 1 Si and 1 Ta (×2); C to 1 Ta; H to 1 Si and 1 Ta"}}, "at_the_top": {"bonds_to_the_slab_Å": {"C1–Si(s)": [1.88], "C1–Ta(s)": [2.38], "C3–Si(s)": [1.92], "C3–Ta(s)": [2.44], "C4–Ta(s)": [2.57], "H7–Ta(s)": [1.91]}, "own_bonds_Å": {"C1–H2": 1.1, "C1–C3": 1.49, "C3–C4": 1.41, "C4–H5": 1.1, "C4–H6": 1.09}, "bader_charge_e": -1.99, "bader_charges_e": {"C1": -0.98, "H2": 0.03, "C3": -0.78, "C4": -0.12, "H5": 0.04, "H6": 0.05, "H7": -0.24}, "work_function_eV": {"clean": 4.94, "with_it": 4.64}, "d_band_centre_of_the_bonded_atoms_when_clean_eV": 0.59, "largest_move_of_a_slab_atom_Å": 0.38, "wavenumbers_cm-1": "736i 243 272 317 362 430 465 504 658 710 841 906 1036 1068 1149 1289 1427 1488 2959 2981 3090", "structure_Å": "C1 0.00 0.00 0.34; H2 -0.61 0.01 1.26; C3 1.36 -0.55 0.56; C4 1.56 -1.69 1.38; H5 0.70 -2.03 1.98; H6 2.53 -1.89 1.82; H7 1.25 -3.05 0.49; Ta(s) -1.01 -1.06 -1.55; Si(s) -0.04 1.59 -0.65; Ta(s) 1.92 -2.24 -1.10; Si(s) 2.78 0.36 -0.36"}}, "notes": ["No barrier was sought between the gas and its adsorbed state."], "doubts": ["Some of these results are doubtful; see the notes after them."], "notes_on_the_results": {"doubts": ["CH2CCH* moves an atom of the slab by 0.88 Å, so it doesn't simply lie on the face as that was cut."]}, "run_times": ["a search for a fragment's poses with the learned potential PET-MAD (94 atoms): 446 s on 16 vCPUs (AMD EPYC).", "a search for a step's saddles with the learned potential PET-MAD (94 atoms): 1,619 s on 16 vCPUs (AMD EPYC).", "rev-vdW-DF2 search for a saddle and its ends in our DFT code, with the learned potential PET-MAD choosing the steps (94 atoms): 890 s on 16 vCPUs (AMD EPYC).", "rev-vdW-DF2 relaxation of a slab in our DFT code (87 atoms): 36 s on 16 vCPUs (AMD EPYC).", "rev-vdW-DF2 single point on a slab in our DFT code, with a search for lower electronic states, 3 runs (87 to 94 atoms): 24 to 487 s each on 16 vCPUs (AMD EPYC, Intel Xeon).", "r²SCAN+rVV10 single point on a slab in our DFT code, with a search for lower electronic states, 2 runs (87 to 94 atoms): 135 to 245 s each on 16 vCPUs (AMD EPYC).", "optB88-vdW single point on a slab in our DFT code, with a search for lower electronic states, 2 runs (87 to 94 atoms): 43 to 102 s each on 16 vCPUs (AMD EPYC, Intel Xeon).", "RPBE single point on a slab in our DFT code, with a search for lower electronic states, 2 runs (87 to 94 atoms): 48 to 84 s each on 16 vCPUs (AMD EPYC, Intel Xeon).", "searches for saddles and their ends with a learned potential, and not DFT (94 atoms): 17 s on one shared H100.", "rev-vdW-DF2 force constants of an adsorbate by finite differences in our DFT code, 2 runs (94 atoms): 343 to 1,496 s each on 16 vCPUs (AMD EPYC, Intel Xeon)."]}